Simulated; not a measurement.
{"formula": "YCu4In8", "space_group": "I4/mmm", "property": "optical response and colour of a metal", "method": {"name": "r²SCAN", "program": "dft", "known_error": "In our tests on 21 metals, its reflectance near 633 nm missed the measured one by 4 percentage points in the median, but by 19 to 28 in copper, TiN and AuAl₂, and in an earlier test by 38 in VN."}, "notes": ["The spectrum is that of independent particles, without local fields or spin–orbit coupling. The free electrons' damping isn't calculated, but taken as 0.1 eV. The transitions between bands are smeared by 0.1 eV, and their lifetimes, which would smooth peaks and dips, are left out.", "A reflectance is a flat surface's at normal incidence, and the colour is that of its mirror reflection in daylight. They and ε are means over polarisations. The film is free-standing and has that mean ε, and the sunlight is AM1.5G. The sphere is far smaller than the wavelength, and a value for a range is a mean over photon energy.", "r²SCAN puts the filled d bands of Cu too high, so any transitions from them begin too low, in a true metal by some tenths of an eV.", "The lowest plasmon is taken as the first energy at which ε₁ rises through zero with an ε₂ under 2, or under 5 if that zero is sharp. The strongest peak of energy loss can lie far higher. Over 8 eV ε₁ often grazes zero, so the plasmon can be many eV wide, and another zero could have counted. Its energy hasn't been tested against measurement."], "values": {"unscreened_plasma_energy_of_free_electrons_eV": 5.08, "polarisation_of_plasmon_and_onset": "none, as they are those of the mean ε", "lowest_plasmon_eV": 12.08, "interband_onset_eV": null, "reflectance_percent": {"450 nm": 75, "550 nm": 76, "633 nm": 76, "650 nm": 76}, "permittivity_at_633_nm": {"ε1": -25, "ε2": 35}, "interband_ε2": {"0.5 eV": 106, "0.75 eV": 73, "1 eV": 64, "1.25 eV": 62, "1.5 eV": 49, "2 eV": 33, "3 eV": 11, "5 eV": 4.8}, "plasmonic_quality_−ε1/ε2_at_633_nm": 0.7, "colour_CIELAB": {"L*": 90, "a*": 0, "b*": 0, "C*": 1}, "sunlight_absorbed_by_an_opaque_piece_percent": 25, "daylight_through_a_10_nm_film_percent": 12, "width_of_hyperbolic_range_eV": 0.0, "absorption_of_a_small_sphere_in_water_um2_per_um3": {"400 to 700 nm": 8.6, "700 to 1350 nm": 2.5}, "mean_interband_ε2_from_800_to_2500_nm": 68}, "structure": {"cell": {"a": 9.55, "c": 5.66}, "sites": [["Y", "2a", 0, 0, 0], ["Cu", "8f", 0.25, 0.25, 0.25], ["In", "8i", 0.3365, 0, 0], ["In", "8j", 0.2819, 0.5, 0]], "relaxed_in": "r²SCAN", "starting_structure": "a guess, made by putting other elements into another crystal's structure, and relaxing or resizing it with learned potentials"}, "ground_state": {"method": "r²SCAN", "program": "dft", "energy_above_hull_meV_per_atom": 121, "magnetic_order": "none"}, "notes_on_the_results": {"notes": ["With the transitions between bands, the lowest plasmon lies at 12.08 eV, where the mean ε₁ rises through zero and ε₂, with the free electrons' part, is 0.43.", "The mean ε₂ of the transitions between bands is already over 1 at 0.3 eV, the lowest energy that is looked at, so no onset is given. A clear window, in which it stays under 1 just above the plasmon, is looked for only where the plasmon lies under 5 eV.", "The absorption of a small sphere of it in water has no strong, clear peak between 0.5 and 5 eV, but rises to 82 μm² per μm³ by 5 eV. The sphere's plasmon needs ε₁ near −3.5 and a small ε₂."]}, "run_times": {"this_property": ["r²SCAN single point with independent-particle optics (13 atoms, 256 k-points, 128-point k-mesh for the optics, 177 bands, k·p interpolation between the k-points): 3.9 min on 4 vCPUs (Intel Xeon)."]}}